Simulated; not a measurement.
{"formula": "RbMo3Te3", "space_group": "P6_3/m", "property": "Bader charges", "method": {"name": "r²SCAN+rVV10, with Bader's analysis of the density", "program": "our DFT code", "known_error": "In our tests on over 100 crystals, our DFT code's and VASP's mean charges of an element differed by 0.01 e in the median, and by about 0.3 e at most, in perchlorates, where our DFT code's match a calculation with all the electrons."}, "notes": ["A Bader charge is not an oxidation state: in a salt it's usually smaller, and in an alloy it also counts how the atoms share the space.", "Our own script averages the atoms' charges, and gives any maximum of the density on a bond between two like atoms of a non-metal or metalloid to those atoms.", "Electrons between the atoms, as in an electride, count as an atom's unless the density has a maximum there.", "The values leave out spin–orbit coupling."], "caution": "The crystal's structure or ground state is in some doubt; see the notes after the results.", "values": {"mean_charges_e": {"Rb": 0.79, "Mo": 0.48, "Te": -0.74}, "mean_basin_volumes_Å3": {"Rb": 27.6, "Mo": 15.3, "Te": 39.8}}, "structure": {"cell": {"a": 9.854, "c": 4.59}, "sites": [["Rb", "2c", "1/3", "2/3", 0.25], ["Mo", "6h", 0.0264, 0.166, 0.25], ["Te", "6h", 0.3552, 0.299, 0.25]], "relaxed_in": "r²SCAN+rVV10", "starting_structure": "a calculated one from the Materials Project"}, "ground_state": {"method": "r²SCAN+rVV10", "program": "our DFT code", "energy_above_hull_meV_per_atom": 0, "magnetic_order": "none"}, "notes_on_the_results": {"notes": ["The remaining notes are on the crystal's structure and ground state.", "The ground state's bands, in r²SCAN+rVV10, touch or overlap only slightly, and that functional can close a real gap."]}, "run_times": {"this_property": ["Our DFT code, r²SCAN+rVV10 single point with Bader charges (14 atoms, 275 k-points): 15 s on 16 vCPUs (AMD EPYC)."]}}